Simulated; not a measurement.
{"step": "CH3CH(CH3)NCHCHNC(CH)CH3* → CH3C(CH)NCHCHNC(CH3)CH3* + H*", "face": "NiAl(110)", "about": "Part of a network of reactions for the thermal atomic layer deposition of NiAl on itself. The slab was cut from the crystal at rev-vdW-DF2's lattice (a = 2.881 Å), and is 6.2 Å thick, with its lowest 50% of atoms held and Al and Ni outermost. In rev-vdW-DF2 it had the lowest surface energy of 8 endings of 5 low-index faces that aren't polar, each in its smallest cell, at chemical potentials midway between those of the film's equilibria with its two neighbouring solids. In rev-vdW-DF2's tests of this slab with Cl, CO and an adatom, a finer k-mesh than the energies' moved an energy of adsorption by up to 0.02 eV (1.2%), a wider cell (where the site was the same) by 0.01 eV (1.1%), and more held layers by 0.04 eV (2.9%), where the percentages are of those energies' mean size.", "method": "Plane-wave PAW DFT in our DFT code. rev-vdW-DF2 made the structures and vibrations, from starts that learned potentials proposed, and r²SCAN+rVV10, optB88-vdW and RPBE are single points on those structures. optB88-vdW is close kin to rev-vdW-DF2, so their agreement shows little, and RPBE has no dispersion, so it binds large fragments too weakly. A star marks what is adsorbed. Each fragment is alone in its cell on a clean face, where a film that grows is crowded and rough. Energies are electronic, with no zero-point energy unless they say so. The slab is Al56Ni56, with its lowest 56 atoms held, in a cell of 1.64 nm² by 25 Å, with a dipole correction. Its k-mesh is 2×2 shifted for structures and 3×3 for energies, which are extrapolated from a Gaussian smearing of 0.2 eV. Each energy had a search for lower electronic states. rev-vdW-DF2's also tested for a magnet, and the other methods have spin only where it found one. Wavenumbers are with the slab held still, so by the reduced mass the stretch of a bond to one of its atoms is too low, by up to about half where that atom is much the lighter. Reactants and products are each at their lowest found, and apart, from runs that aren't among those timed here. Atoms count as bonded within 1.22 times the sum of their covalent radii plus 0.1 Å, and hollows of different stacking aren't told apart.", "search": "The learned potential PET-MAD began 18 scans and 40 guesses with the bonds half made, and refined the lowest, which it also tried at 24 other places. Another learned potential climbed from 32 copies of the lowest tops. DFT tried 2 of the lowest paths, and a lower one may exist. Moves between sites and conformers are taken to be faster than the step. One calculator jumped between all these structures, which is the likely cause of any warning on its trajectory's energy.", "known_errors": ["Against 15 barriers of small molecules on Ru, Rh, Ir and NiAl, derived from measurements (three are those of functionals that match molecular beams, one of them RPBE), the mean absolute error was 0.41 eV (46% of the mean size) in rev-vdW-DF2, 0.50 (55%) in r²SCAN+rVV10, 0.35 (39%) in optB88-vdW and 0.16 (18%) in RPBE. On average rev-vdW-DF2 put the 7 from the gas 0.56 eV (77%) too low, the 5 splittings on the surface 0.29 eV (31%) too low and the 3 recombinations 0.28 eV (22%) too high. In rev-vdW-DF2, 29 differences between them of over 0.2 eV (0.87 on average) were 58% off, and 86% had the right sign. So rev-vdW-DF2 missed our pass mark (0.2 eV and 25%, with differences under 50% off and 85% right in sign). RPBE met it. Trends between faces are barely tested. No measured case had a halogen, a precursor or a large ligand, or was on Mo or a silicide.", "A random 162 steps were searched again on PET-MAD alone, about three times as hard and from another seed. In rev-vdW-DF2 its top was over 0.1 eV lower (about 14% of a typical barrier) in 24, and that much higher in 11. Only 10 of the lower ones were converged saddles that lead to the products, and those were at most 0.5 eV lower.", "As a test of the program alone, VASP made r²SCAN+rVV10 single points on the same structures for 1099 steps of smaller fragments without spin. Its barriers differed from our DFT code's by a mean 0.004 eV (0.6% of their mean size), and by at most 0.03."], "outcome": "The top is a saddle that was converged on DFT's forces, with a negative curvature along its mode. DFT relaxations from its two sides gave the structures before and after it. Those could stop at 0.05 eV/Å, so either may be a shelf and no true minimum.", "top_above_the_reactants_eV": {"rev-vdW-DF2": 1.0, "r²SCAN+rVV10": 1.01, "optB88-vdW": 0.97, "RPBE": 1.14, "range": "0.17 eV, 17% of their mean size (0.04 eV without RPBE)"}, "reaction_energy_eV": {"rev-vdW-DF2": 0.37, "r²SCAN+rVV10": 0.35, "optB88-vdW": 0.36, "RPBE": 0.14, "range": "0.23 eV, 75% of their mean size (0.02 eV without RPBE)", "signs": "agree"}, "rates": {"about": "By transition-state theory, at kT/h over the highest in free energy of the top and the two sides, with no tunnelling, diffusion or count of equivalent paths. Where two fragments meet, a constant is per site, and is to be multiplied by both coverages. The adsorbate's atoms vibrate harmonically on a rigid slab, with imaginary modes and those under 50 cm⁻¹ raised to that, which understates the entropy of what is loosely bound.", "°C": [200, 300, 400], "forward": {"rev-vdW-DF2_zero_point_change_to_the_top_eV": -0.16, "rev-vdW-DF2_prefactor_over_the_top_at_300_°C_per_s": "7.6e+12", "log10_rate_constant_per_s": {"rev-vdW-DF2": [3.9, 5.6, 6.7], "r²SCAN+rVV10": [3.8, 5.4, 6.6], "optB88-vdW": [4.2, 5.8, 6.9], "RPBE": [2.4, 4.3, 5.6], "range": [1.8, 1.5, 1.3], "range_without_RPBE": [0.4, 0.4, 0.3]}}, "backward": {"rev-vdW-DF2_zero_point_change_to_the_top_eV": -0.02, "rev-vdW-DF2_prefactor_over_the_top_at_300_°C_per_s": "1.2e+12", "log10_rate_constant_per_s": {"rev-vdW-DF2": [5.6, 6.8, 7.6], "r²SCAN+rVV10": [5.2, 6.4, 7.3], "optB88-vdW": [5.7, 6.8, 7.6], "RPBE": [1.6, 3.5, 4.8], "range": [4.1, 3.3, 2.8], "range_without_RPBE": [0.5, 0.4, 0.3]}}}, "in_rev-vdW-DF2": {"apart": {"CH3CH(CH3)NCHCHNC(CH)CH3*": "C to 1 Al and 2 Ni; C to 1 Ni (×3); N to 1 Al; N to 1 Al and 1 Ni", "CH3C(CH)NCHCHNC(CH3)CH3*": "C to 1 Al and 1 Ni; N to 1 Al (×2); C to 1 Ni (×2)", "H*": "H to 1 Al and 2 Ni"}, "along_the_path": {"before": {"eV_against_the_top_on_the_structures_mesh": -0.69, "parting_C14–H15_Å": 1.11, "bonded": "C to 1 Al and 1 Ni; C to 1 Ni (×2); N to 1 Al and 1 Ni; N to 1 Al"}, "top": {"eV_against_the_top_on_the_structures_mesh": 0.0, "parting_C14–H15_Å": 1.79, "bonded": "C to 1 Al and 1 Ni; C to 1 Ni (×3); N to 1 Al (×2); H to 1 Ni"}, "after": {"eV_against_the_top_on_the_structures_mesh": -0.47, "parting_C14–H15_Å": 3.69, "bonded": "C to 1 Al and 1 Ni; N to 1 Al (×2); C to 1 Ni (×2); H to 1 Al and 2 Ni"}}, "at_the_top": {"bonds_to_the_slab_Å": {"C1–Al(s)": [1.99], "C1–Ni(s)": [2.07], "C3–Ni(s)": [2.33], "N8–Al(s)": [1.93], "C9–Ni(s)": [2.07], "C11–Ni(s)": [2.15], "N13–Al(s)": [2.05], "H15–Ni(s)": [1.54]}, "own_bonds_Å": {"C1–C3": 1.41, "C3–C4": 1.51, "C3–N8": 1.37, "N8–C9": 1.42, "C9–C11": 1.42, "C11–N13": 1.4, "N13–C14": 1.34, "C14–C16": 1.5, "C14–C20": 1.5}, "bader_charge_e": -1.94, "bader_charges_e": {"C1": -0.78, "C3": 0.41, "C4": 0.03, "N8": -1.37, "C9": 0.22, "C11": 0.25, "N13": -1.33, "C14": 0.5, "C16": 0.02, "C20": 0.02}, "work_function_eV": {"clean": 4.87, "with_it": 3.86}, "d_band_centre_of_the_bonded_atoms_when_clean_eV": -1.54, "largest_move_of_a_slab_atom_Å": 0.35, "wavenumbers_cm-1": "394i 73 84 121 136 146 167 178 200 203 223 241 277 297 303 323 375 419 456 480 503 527 589 590 599 712 775 816 824 855 891 908 953 974 983 990 998 1034 1081 1154 1226 1243 1321 1337 1343 1345 1351 1352 1356 1399 1411 1413 1424 1430 1434 1449 1551 2888 2912 2943 2952 2980 2989 3002 3004 3011 3032 3037 3041", "structure_Å": "C1 0.00 0.00 1.46; H2 0.51 0.76 2.07; C3 -1.16 -0.50 2.09; C4 -1.56 0.01 3.45; H5 -2.38 -0.57 3.89; H6 -0.68 -0.06 4.11; H7 -1.87 1.07 3.40; N8 -1.81 -1.57 1.54; C9 -3.16 -1.91 1.82; H10 -3.30 -2.92 2.24; C11 -4.24 -1.01 2.02; H12 -5.09 -1.45 2.55; N13 -4.10 0.38 2.04; C14 -5.00 1.14 2.70; H15 -6.10 1.51 1.34; C16 -6.06 0.53 3.58; H17 -5.59 0.03 4.45; H18 -6.67 -0.22 3.06; H19 -6.73 1.31 3.95; C20 -4.61 2.55 3.01; H21 -3.91 2.96 2.26; H22 -4.09 2.56 3.99; H23 -5.48 3.21 3.07; Al(s) 1.02 -0.92 0.02; Ni(s) -1.34 0.33 -0.08; Al(s) -1.33 -2.59 -0.03; Ni(s) -4.09 -1.70 -0.01; Al(s) -3.81 0.96 0.10; Ni(s) -6.25 1.72 -0.19"}}, "notes": ["Whatever has over nine atoms other than H is in a wider cell than the rest. Each energy is taken against its own cell's clean slab."], "run_times": ["a search for a fragment's poses with the learned potential PET-MAD (135 atoms): 1,397 s on 16 vCPUs (AMD EPYC).", "a search for a step's saddles with the learned potential PET-MAD (135 atoms): 2,412 s on 16 vCPUs (AMD EPYC).", "rev-vdW-DF2 search for a saddle and its ends in our DFT code, with the learned potential PET-MAD choosing the steps (135 atoms): 1,732 s on 16 vCPUs (AMD EPYC).", "rev-vdW-DF2 relaxation of a slab in our DFT code (112 atoms): 39 s on 16 vCPUs (AMD EPYC).", "rev-vdW-DF2 single point on a slab in our DFT code, with a search for lower electronic states, 3 runs (112 to 135 atoms): 30 to 579 s each on 16 vCPUs (AMD EPYC).", "r²SCAN+rVV10 single point on a slab in our DFT code, with a search for lower electronic states, 2 runs (112 to 135 atoms): 181 to 377 s each on 16 vCPUs (AMD EPYC).", "optB88-vdW single point on a slab in our DFT code, with a search for lower electronic states, 2 runs (112 to 135 atoms): 49 to 119 s each on 16 vCPUs (AMD EPYC, Intel Xeon).", "RPBE single point on a slab in our DFT code, with a search for lower electronic states, 2 runs (112 to 135 atoms): 39 to 64 s each on 16 vCPUs (AMD EPYC).", "searches for saddles and their ends with a learned potential, and not DFT (135 atoms): 31 s on one shared H100.", "rev-vdW-DF2 force constants of an adsorbate by finite differences in our DFT code, 4 runs (135 atoms): 1,223 to 1,511 s each on 16 vCPUs (AMD EPYC)."]}